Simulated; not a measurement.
{"title": "First ligand exchange, on α-cristobalite SiO₂(101) with 4.9 single silanols per nm²: AlH₃(NEtMe₂) binds at O–H and loses H as H₂", "sort": "first ligand exchange", "process": "Steps of this sort occur in a precursor's half-cycle of atomic layer deposition. These molecules and this surface are one of many combinations that were calculated for comparison, and need not be a working process.", "equation": "O–H* + AlH₃(NEtMe₂) → O–AlH₂(NEtMe₂)* + H₂", "notation": "A star marks what is bound to the surface. NEtMe₂ is ethyldimethylamine.", "surface": "α-cristobalite SiO₂(101) with 4.9 single silanols per nm²", "molecules": ["AlH₃(NEtMe₂), (ethyldimethylamine)trihydridoaluminium (DMEAA)", "H₂, hydrogen"], "series": [{"series": "on several surfaces: AlH₃(NEtMe₂) binds at X–H and loses H as H₂", "what_changes": "the surface", "here": "α-cristobalite SiO₂(101) with 4.9 single silanols per nm²"}, {"series": "on α-cristobalite SiO₂(101) with 4.9 single silanols per nm²: a precursor of Al binds at O–H and loses H as H₂", "what_changes": "the rest of the precursor", "here": "AlH₃(NEtMe₂)"}], "method": {"slab": "The slab was cut from the bulk crystal, with two sheets of tetrahedra. Its lowest layers are held at the bulk's places, and their cut bonds are capped with H. Its top was annealed with the learned potential PET-MAD-S 1.6, and r²SCAN+rVV10 then chose among several forms. The cell has r²SCAN+rVV10's own lattice constants. For this record DFT relaxed all but the 40 held atoms of the slab's 112 (Si₃₂H₁₆O₆₄), in a periodic cell of 12.86 by 12.86 Å at 99° (1.63 nm²) that is 27.5 Å high. Any DFT that went into making the slab beforehand, as for its lattice constants, was done in our DFT code, another plane-wave PAW code.", "dft": "Plane-wave PAW DFT in VASP 6.6.1, with a cutoff of 500 eV, the Γ point alone, Gaussian smearing of 0.01 eV and a dipole correction. Each gas is one molecule in a box, at the same cutoff. The PAW datasets are VASP's Al, C_GW_new, H_GW, N_GW_new, O_GW_new and Si, whose projectors are applied in real space on slabs. Structures were converged on r²SCAN+rVV10's own forces, to 0.03 eV/Å unless a doubt says otherwise, by our optimiser, in which a learned potential only chooses the next point. Each energy is then a single point from a fresh start, with its total moment held at a whole number. Where a closed shell on a slab had orbitals that polarise easily, or a narrow gap, a start with opposed moments was tried too, and a triplet if that won, if the gap was narrow or, in r²SCAN+rVV10, if one atom had filled and empty levels close together. A molecule with a small gap was tried at other total moments. Other methods began from r²SCAN+rVV10's moments, and on a slab kept an open shell's total. The lowest state is given, and that search can miss a lower one. The values in HSE06-D3(BJ), rev-vdW-DF2 and RPBE are such single points on r²SCAN+rVV10's structures, and not those methods' own minima or saddles. RPBE has no dispersion term, so can put a state that dispersion binds, as it does a large adsorbed molecule, far too high. Short launches in RPBE start each run, seed its spins, and print the charges of r²SCAN+rVV10's orbitals, which they then hold still. Their energies and forces, of which VASP can warn, aren't used.", "search": "Paths were searched with the potential PET-MAD (PET-MAD-S 1.6, learned from r²SCAN without spin), with D3(BJ) added. From 16 choices of reacting atoms it relaxed 224 poses with the bonds half made, tried to climb from 41 of them to saddles, and drove the bonds from 20 other starts, and found 45 paths, repeats included. The choices were of these sorts: at an OH bonded to one Si, with that group's own hydrogen; at an OH bonded to one Si, with the proton of a neighbour, an OH bonded to one Si; at an OH bonded to one Si, with that group's own hydrogen, from a start that also touches an OH bonded to one Si. A second learned potential made 192 further searches for saddles and relaxed 200 poses of the adsorbed gas. The path that is given began as the second potential's proposal. 10 of the lowest paths were then tried in DFT. The record gives one that runs downhill from the gas if there is one, and otherwise the lowest, preferring those without side reactions. Each saddle has a negative curvature in DFT, and was followed down on both sides. A lower path, or another reaction altogether, may exist. Any barrier between the gas and the path's start wasn't searched for in DFT.", "clusters": "A value “on a cluster” is the slab's in HSE06-D3(BJ), plus the named method's less HSE06-D3(BJ)'s on C4H22AlNO2Si2, which is cut from each structure around the reacting atoms, with H on its 6 cut bonds. A gas is its own cluster. Those runs are PySCF's, all-electron and scalar-relativistic (X2C), with density fitting and no counterpoise correction. The functionals are in x2c-TZVPPall with added diffuse functions, and the VV10 and rVV10 terms are evaluated on densities that were converged without them. CCSD(T) is on restricted Hartree–Fock orbitals in x2c-TZVPPall, with a frozen core, and without the empty natural orbitals that MP2 and HSE06 hardly fill. MP2 adds those orbitals and the step to x2c-QZVPPall with diffuse functions, without extrapolating. Whatever the cluster leaves out, such as most of a molecule's binding by dispersion, stays the hybrid's. As a test of the cut, the change from r²SCAN+rVV10 to HSE06-D3(BJ) in the barrier differs by 0.01 eV between cluster and slab, or 2% of that value. In six other cases, ωB97M-V's values on a cluster lay a mean 0.07 eV (6%) from its values on the whole slab in our DFT code, mostly binding more, and 0.19 eV (25%) for one adsorption.", "zero_point_terms": "They are harmonic, from the vibrations of 11 atoms at and around the reacting bonds, with all the others held. Each is for r²SCAN+rVV10's own states, and needn't suit a method whose value is between others. None is given for a value whose free molecule isn't wholly among those atoms. DFT's are from central differences of 0.03 Å, which soften the turning of an X–H, so that a free H₂'s or HF's reads up to about 200i cm⁻¹. "}, "known_errors": ["This sort of step missed our check against measurements. Against 4 measured apparent activation energies, of silanes with silica's OH and of water with Al–CH₃, with zero-point terms added, r²SCAN+rVV10 was off by 0.27 eV on average (31% of their mean size), and too low in 2. On the same structures the error was 0.26 eV (30%) in HSE06-D3(BJ), 0.28 eV (33%) in rev-vdW-DF2, 0.48 eV (56%) in RPBE. Of 5 differences over 0.3 eV between those cases, r²SCAN+rVV10 had the right sign in 3, and was off by 0.45 eV (55%) on average. One reference was measured in supercritical CO₂, and one is our slope through two measured rates. No barrier of a metal precursor, or on a nitride, was checked. As a rough test of energies, one molecule's ligand exchanges in r²SCAN+rVV10 released this share of a whole cycle's measured heat, which includes the film's condensation: 72% for Al₂O₃. These checks, and any counts of repeated searches, are from calculations in our DFT code, another code. On our DFT code's structures for 81 cases, VASP's barriers and energies differed from that code's by a mean 0.016 eV in r²SCAN+rVV10 (1.4% of their mean size), by 0.009 eV or less in HSE06-D3(BJ) and RPBE (under 1%), and by 0.031 eV in rev-vdW-DF2 (3%). In the 38 quickest of 64 cases that were repeated whole, r²SCAN+rVV10's values differed by a median 0.013 eV (1%). But three of those searches ended with another path or site, and had values up to fourfold, or 1.5 eV, apart.", "In 97 random steps of this kind, searched with one potential, a second search with twice the tries found a path more than 0.1 eV lower, or one with no barrier, in 16, where barriers averaged 0.9 eV. Three slower ones hadn't ended, and neither search can find a mechanism that wasn't among its routes.", "In our DFT code, a finer k-mesh moved barriers and reaction energies by under 0.01 eV on average (under 1%), and by 0.17 eV at most.", "Energies are electronic ones, extrapolated to no smearing, with no zero-point, thermal or entropy terms and no spin–orbit coupling. They hold for this slab and coverage, and the slab's size wasn't varied for this case."], "reacting_bonds": {"site_and_mechanism": "at an OH bonded to one Si, with that group's own hydrogen, from a start that also touches an OH bonded to one Si (as the search began, since a pair that it drew together doesn't meet on the path)", "bonds_to_form": ["H102–H115", "Al113–O98"], "bonds_to_break": ["O98–H102", "Al113–H115"], "pairs_that_the_search_drew_together": ["Al113–O106"]}, "outcome": "One saddle was found on the path.", "values": [{"quantity": "barrier", "definition": "The energy of the saddle less that of the adsorbed complex. The path itself starts 0.11 eV above the latter, and no barrier between those two was calculated.", "eV": {"r²SCAN+rVV10": 0.48, "CCSD(T) on a cluster": 0.57, "HSE06-D3(BJ)": 0.51, "rev-vdW-DF2": 0.49, "RPBE": 0.66, "ωB97M-V on a cluster": 0.54}, "agreement": "The slab's 3 methods with dispersion span 0.03 eV, or 6% of r²SCAN+rVV10's value.", "zero_point_term_to_add_eV": {"r²SCAN+rVV10": -0.02}}, {"quantity": "saddle's energy from the gas", "definition": "The energy of the saddle less that of the reactants apart. It's negative where the saddle lies below the gas's level.", "eV": {"r²SCAN+rVV10": -0.41, "CCSD(T) on a cluster": -0.34, "HSE06-D3(BJ)": -0.45, "rev-vdW-DF2": -0.36, "RPBE": 0.53, "ωB97M-V on a cluster": -0.38}, "agreement": "The slab's 3 methods with dispersion agree on the sign, and span 0.09 eV, or 22% of r²SCAN+rVV10's value. RPBE, without dispersion, has the opposite sign to r²SCAN+rVV10."}, {"quantity": "reverse barrier", "definition": "The energy of the saddle less that of the path's end.", "eV": {"r²SCAN+rVV10": 1.88, "CCSD(T) on a cluster": 2.01, "HSE06-D3(BJ)": 1.81, "rev-vdW-DF2": 1.83, "RPBE": 1.84, "ωB97M-V on a cluster": 1.93}, "agreement": "The slab's 3 methods with dispersion span 0.07 eV, or 4% of r²SCAN+rVV10's value.", "zero_point_term_to_add_eV": {"r²SCAN+rVV10": 0.12}}, {"quantity": "adsorption energy", "definition": "The energy of the adsorbed complex less that of the reactants apart. It's negative where the gas binds, before it reacts. Only places near the reacting sites were searched.", "eV": {"r²SCAN+rVV10": -0.89, "CCSD(T) on a cluster": -0.91, "HSE06-D3(BJ)": -0.96, "rev-vdW-DF2": -0.84, "RPBE": -0.13, "ωB97M-V on a cluster": -0.91}, "agreement": "The slab's 3 methods with dispersion agree on the sign, and span 0.12 eV, or 13% of r²SCAN+rVV10's value. RPBE, without dispersion, has the same sign as r²SCAN+rVV10."}, {"quantity": "reaction energy", "definition": "The energy of the products apart less that of the reactants apart. It's negative where the step releases energy. The surface after was relaxed from this path's end, and may not be in its lowest form.", "eV": {"r²SCAN+rVV10": -2.2, "CCSD(T) on a cluster": -2.26, "HSE06-D3(BJ)": -2.16, "rev-vdW-DF2": -2.11, "RPBE": -1.33, "ωB97M-V on a cluster": -2.22}, "agreement": "The slab's 3 methods with dispersion agree on the sign, and span 0.09 eV, or 4% of r²SCAN+rVV10's value. RPBE, without dispersion, has the same sign as r²SCAN+rVV10."}, {"quantity": "reaction energy before anything leaves", "definition": "The energy of the path's end less that of the reactants apart.", "eV": {"r²SCAN+rVV10": -2.29, "CCSD(T) on a cluster": -2.35, "HSE06-D3(BJ)": -2.26, "rev-vdW-DF2": -2.19, "RPBE": -1.31, "ωB97M-V on a cluster": -2.31}, "agreement": "The slab's 3 methods with dispersion agree on the sign, and span 0.10 eV, or 4% of r²SCAN+rVV10's value. RPBE, without dispersion, has the same sign as r²SCAN+rVV10."}, {"quantity": "desorption energy of what leaves", "definition": "The energy of the products apart less that of the path's end. It includes the surface's relaxation afterwards, and no barrier to it was searched for.", "eV": {"r²SCAN+rVV10": 0.08, "CCSD(T) on a cluster": 0.09, "HSE06-D3(BJ)": 0.1, "rev-vdW-DF2": 0.08, "RPBE": -0.01, "ωB97M-V on a cluster": 0.09}, "agreement": "The slab's 3 methods with dispersion agree on the sign, and span 0.02 eV.", "zero_point_term_to_add_eV": {"r²SCAN+rVV10": -0.05}}], "rate_constants": {"about": "log₁₀ of rates in s⁻¹ over one saddle at one site, by harmonic transition-state theory. Each takes its method's energies, and r²SCAN+rVV10's quantum vibrations of the atoms that the zero-point terms cover, with those under 50 cm⁻¹ raised to that. The spread is that of the methods with dispersion. It isn't the whole error, since tunnelling, other paths, anharmonic motion and the other atoms' entropy are left out. None is given where a barrier is too low for the theory, or from a molecule that the method binds by under 3kT. They haven't been checked against measurements, and aren't rates of growth or etching.", "tables": [{"of": "From the adsorbed complex over the saddle. The molecule can desorb instead, so this doesn't rank gases by how readily they react.", "rates": [{"celsius": 100, "log10_per_second": {"r²SCAN+rVV10": 6.0, "CCSD(T) on a cluster": 4.7, "HSE06-D3(BJ)": 5.6, "rev-vdW-DF2": 5.9, "RPBE": 3.6, "ωB97M-V on a cluster": 5.2}, "spread_in_decades": 1.3}, {"celsius": 200, "log10_per_second": {"r²SCAN+rVV10": 7.3, "CCSD(T) on a cluster": 6.3, "HSE06-D3(BJ)": 6.9, "rev-vdW-DF2": 7.2, "RPBE": null, "ωB97M-V on a cluster": 6.7}, "spread_in_decades": 1.0}, {"celsius": 300, "log10_per_second": {"r²SCAN+rVV10": 8.1, "CCSD(T) on a cluster": 7.3, "HSE06-D3(BJ)": 7.8, "rev-vdW-DF2": 8.0, "RPBE": null, "ωB97M-V on a cluster": 7.6}, "spread_in_decades": 0.8}, {"celsius": 400, "log10_per_second": {"r²SCAN+rVV10": 8.7, "CCSD(T) on a cluster": 8.0, "HSE06-D3(BJ)": 8.5, "rev-vdW-DF2": 8.6, "RPBE": null, "ωB97M-V on a cluster": 8.3}, "spread_in_decades": 0.7}]}]}, "notes": ["A separate search over sites and conformers found no product of this equation alone that lies more than 0.05 eV below this path's.", "HSE06-D3(BJ)'s exact exchange is on VASP's coarser grid (PRECFOCK = Fast). "], "states": {"about": "All of these are r²SCAN+rVV10's, unless a key names another method. An atom's number is its place in the cell, and a bonded neighbour is any atom within about 1.3 times the sum of the covalent radii, which at a saddle can be a mere contact. Energies count from the surface before the step, with any arriving gas far away. An imaginary wavenumber is from DFT's curvature along a direction that the optimiser's model gave, so its size is roughly a lower limit. Stiff vibrations are the harmonic ones above 1300 cm⁻¹, of the atoms around the reacting bonds alone. A slab's gap and edges are those of the whole thin slab at its k-points, surface states and underside included, so they aren't the material's own. Where a molecule has no bound empty level, its LUMO is a state of its box. The dipole is the whole cell's, and is positive where its positive end is on top. Bader's charges are from VASP's smooth valence density, in basins that critic2 found, and in tests lay up to 0.23 e from those of our DFT code (about 6% of Si's, and 10% of H's). ", "in_order": [{"state": "the surface before the step", "is": "a minimum", "lengths_Å": {"O98–H102": 0.97}, "stiff_vibrations_per_cm": [3706, 3774], "bonded_neighbours_Å": {"O98": "H102 0.97, Si74 1.63", "H102": "O98 0.97", "O106": "H110 0.96, Si82 1.63"}, "bader_charges_e": {"O98": -1.5, "H102": 0.7, "O106": -1.47}, "gap_eV": {"r²SCAN+rVV10": 6.71, "HSE06-D3(BJ)": 7.75}, "band_edges_from_the_vacuum_eV": {"r²SCAN+rVV10": {"highest_filled": -8.31, "lowest_empty": -1.6}, "HSE06-D3(BJ)": {"highest_filled": -9.2, "lowest_empty": -1.44}}, "dipole_e_Å": -0.1}, {"state": "the arriving gas", "is": "a molecule of AlC₄H₁₄N", "lengths_Å": {"Al113–H115": 1.6}, "stiff_vibrations_per_cm": [1838, 1841, 1862], "bonded_neighbours_Å": {"Al113": "H116 1.60, H114 1.60, H115 1.60, N119 2.05", "H115": "Al113 1.60"}, "bader_charges_e": {"Al113": 2.22, "H115": -0.75}, "homo_lumo_gap_eV": {"r²SCAN+rVV10": 5.97, "HSE06-D3(BJ)": 6.22}}, {"state": "the adsorbed complex", "is": "a minimum off the path, the lowest that was found with the gas whole, which may lie at another site", "energy_eV": -0.89, "lengths_Å": {"Al113–H115": 1.59, "H116–H104": 1.5, "H114–H102": 1.68}, "stiff_vibrations_per_cm": [1785, 1858, 1893, 3463, 3766], "bonded_neighbours_Å": {"H102": "O98 0.98", "H104": "O100 0.99", "Al113": "H115 1.59, H116 1.61, H114 1.62, N119 2.01", "H114": "Al113 1.62", "H115": "Al113 1.59", "H116": "Al113 1.61"}, "bader_charges_e": {"H102": 0.67, "H104": 0.64, "Al113": 2.23, "H114": -0.72, "H115": -0.73, "H116": -0.71, "sum over the atoms from the gas": 0.11}, "gap_eV": {"r²SCAN+rVV10": 5.96, "HSE06-D3(BJ)": 6.64}, "dipole_e_Å": 0.35}, {"state": "the path's start", "is": "a minimum", "energy_eV": -0.77, "lengths_Å": {"H102–H115": 1.64, "Al113–O98": 3.67, "O98–H102": 0.97, "Al113–H115": 1.63, "Al113–O106": 4.18}}, {"state": "the saddle", "is": "a saddle", "energy_eV": -0.41, "lengths_Å": {"H102–H115": 1.49, "Al113–O98": 2.41, "O98–H102": 0.99, "Al113–H115": 1.69, "Al113–O106": 3.95}, "angles_deg": {"O98–H102–H115": 136, "Al113–H115–H102": 90, "H102–O98–Al113": 69, "H115–Al113–O98": 66}, "stiff_vibrations_per_cm": [1549, 1806, 1876, 3220, 3321], "bonded_neighbours_Å": {"O98": "H102 0.99, Si74 1.64", "H102": "O98 0.99", "O106": "H110 0.98, Si82 1.62", "Al113": "H114 1.59, H116 1.61, H115 1.69, N119 2.07", "H115": "Al113 1.69"}, "bader_charges_e": {"O98": -1.54, "H102": 0.67, "O106": -1.49, "Al113": 2.26, "H115": -0.7}, "gap_eV": {"r²SCAN+rVV10": 5.4, "HSE06-D3(BJ)": 6.14}, "dipole_e_Å": 0.15}, {"state": "the path's end", "is": "a minimum", "energy_eV": -2.29, "lengths_Å": {"H102–H115": 0.75, "Al113–O98": 1.72, "O98–H102": 4.39, "Al113–H115": 3.81, "Al113–O106": 3.8}, "stiff_vibrations_per_cm": [1798, 1882, 3828, 4331], "bonded_neighbours_Å": {"O98": "Si74 1.59, Al113 1.72", "H102": "H115 0.75", "O106": "H110 0.96, Si82 1.63", "Al113": "H114 1.59, H116 1.62, O98 1.72, N119 2.00", "H115": "H102 0.75"}, "bader_charges_e": {"O98": -1.64, "H102": 0.01, "O106": -1.45, "Al113": 2.32, "H115": -0.01}, "gap_eV": {"r²SCAN+rVV10": 5.92, "HSE06-D3(BJ)": 6.66}, "dipole_e_Å": 0.6}, {"state": "the surface after the step", "is": "a minimum", "lengths_Å": {"Al113–O98": 1.72, "Al113–O106": 3.8}, "stiff_vibrations_per_cm": [1809, 1877, 3810], "bonded_neighbours_Å": {"O98": "Si74 1.59, Al113 1.72", "O106": "H110 0.96, Si82 1.63", "Al113": "H114 1.60, H116 1.61, O98 1.72, N119 1.99"}, "bader_charges_e": {"O98": -1.64, "O106": -1.46, "Al113": 2.32}, "gap_eV": {"r²SCAN+rVV10": 5.94, "HSE06-D3(BJ)": 6.7}, "band_edges_from_the_vacuum_eV": {"r²SCAN+rVV10": {"highest_filled": -6.8, "lowest_empty": -0.86}, "HSE06-D3(BJ)": {"highest_filled": -7.38, "lowest_empty": -0.68}}, "dipole_e_Å": 0.59}, {"state": "the leaving gas", "is": "a molecule of H₂", "lengths_Å": {"H102–H115": 0.74}, "stiff_vibrations_per_cm": [4380], "bonded_neighbours_Å": {"H102": "H115 0.74", "H115": "H102 0.74"}, "bader_charges_e": {"H102": 0.0, "H115": 0.0}, "homo_lumo_gap_eV": {"r²SCAN+rVV10": 10.86, "HSE06-D3(BJ)": 11.46}}]}, "structures": {"about": "Positions in Å of the reacting groups and the atoms that hold them, with the vacuum along +z. The slab is periodic in its plane, so two bonded atoms may be printed a cell apart. The minima and saddles are r²SCAN+rVV10's.", "the path's start": "Si74 1.18 10.56 12.33; Si82 1.34 15.41 12.80; O98 1.09 11.18 13.82; H102 1.75 11.78 14.20; O106 0.96 14.80 14.25; H110 1.56 14.18 14.69; Al113 2.96 12.17 16.81; H114 2.38 12.89 18.10; H115 2.36 12.71 15.40; H116 4.56 12.00 16.67; C117 0.17 8.90 16.92; C118 0.83 10.27 16.92; N119 2.33 10.27 17.01; C120 2.95 9.39 15.99; C121 2.77 9.82 18.35; H122 -0.91 9.05 16.89; H123 0.40 8.32 17.81; H124 0.44 8.32 16.03; H125 0.57 10.79 15.99; H126 0.48 10.88 17.75; H127 2.70 8.35 16.18; H128 2.59 9.67 15.00; H129 4.03 9.51 16.04; H130 3.86 9.92 18.42; H131 2.50 8.78 18.51; H132 2.31 10.45 19.12", "the saddle": "Si74 1.21 10.58 12.31; Si82 1.30 15.46 12.80; O98 1.37 11.16 13.84; H102 1.70 12.08 13.97; O106 0.86 14.84 14.23; H110 1.42 14.16 14.68; Al113 1.92 11.56 16.15; H114 0.89 12.12 17.24; H115 2.13 12.90 15.14; H116 3.47 11.22 16.43; C117 -0.83 8.13 16.14; C118 -0.13 9.42 15.77; N119 1.27 9.60 16.29; C120 2.21 8.67 15.64; C121 1.30 9.35 17.75; H122 -1.79 8.10 15.63; H123 -1.03 8.05 17.21; H124 -0.27 7.24 15.83; H125 -0.07 9.50 14.68; H126 -0.71 10.28 16.13; H127 1.89 7.63 15.76; H128 2.29 8.91 14.58; H129 3.19 8.79 16.10; H130 2.27 9.66 18.14; H131 1.16 8.29 17.96; H132 0.52 9.94 18.24", "the path's end": "Si74 1.23 10.60 12.36; Si82 1.32 15.45 12.78; O98 1.34 11.22 13.81; H102 3.94 14.62 14.80; O106 0.90 14.86 14.24; H110 1.53 14.35 14.76; Al113 1.52 11.34 15.52; H114 0.58 12.42 16.22; H115 3.90 14.31 15.48; H116 3.07 11.39 15.96; C117 -1.16 8.04 16.08; C118 -0.43 9.27 15.56; N119 0.90 9.56 16.19; C120 1.90 8.53 15.82; C121 0.80 9.65 17.66; H122 -2.08 7.93 15.51; H123 -1.43 8.14 17.13; H124 -0.58 7.13 15.95; H125 -0.26 9.17 14.49; H126 -1.05 10.17 15.70; H127 1.59 7.54 16.16; H128 2.03 8.52 14.74; H129 2.86 8.78 16.28; H130 1.74 10.02 18.06; H131 0.59 8.67 18.09; H132 0.00 10.34 17.92"}, "run_times": ["search for the step's paths with the learned potential PET-MAD and D3(BJ) (132 atoms): 7,338 s on 16 vCPUs (AMD EPYC).", "first guesses at the step's saddles with the learned potential PET-MAD and D3(BJ) (132 atoms): 622 s on 16 vCPUs (AMD EPYC).", "searches for saddles and their ends with a learned potential, and not DFT, 3 runs (132 atoms): 46 to 250 s each on one shared H100.", "relaxations with a learned potential, and not DFT, 2 runs (130 to 132 atoms): 38 to 43 s each on one shared H100.", "checks of the proposed structures with the learned potential PET-MAD and D3(BJ), 2 runs (132 atoms): 63 to 369 s each on 8 vCPUs (AMD EPYC).", "search for the lowest product with the learned potential PET-MAD and D3(BJ) (132 atoms): 850 s on 16 vCPUs (AMD EPYC).", "single points of a molecule or a capped cluster in HSE06-D3(BJ), ωB97M-V, r²SCAN+rVV10, in a triple-zeta basis, in PySCF, 7 runs (2 to 32 atoms): 5 to 256 s each on 8 vCPUs (AMD EPYC, Intel Xeon).", "CCSD(T) of a molecule or a capped cluster in a triple-zeta basis, with MP2 in a quadruple-zeta one, in PySCF, 3 runs (2 to 20 atoms): 4 to 204 s each on 8 vCPUs (AMD EPYC, Intel Xeon).", "CCSD(T) of a molecule or a capped cluster in a triple-zeta basis, with MP2 in a quadruple-zeta one, in PySCF, 4 runs (30 to 32 atoms): 2,144 to 3,064 s each on 16 vCPUs (AMD EPYC, Intel Xeon)."]}